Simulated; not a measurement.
{"formula": "Ni4Nb2O9", "space_group": "Pbcn", "property": "core-level binding energy in X-ray photoemission", "of": {"line": "O 1s"}, "method": {"name": "r²SCAN+U (U = 2.4 eV on Ni) without the valence electrons' spin–orbit coupling, with a core electron taken out of one atom in a supercell of 120 atoms, and the valence electrons relaxed (ΔSCF)", "program": "dft", "known_error": "We have set no line with a U against a measurement. Without one, r²SCAN's own energies in crystals with a gap were usually too high, by up to 1.3 eV for a 1s line and 3.8 for others."}, "notes": ["The spins were started in the crystal's ferrimagnetic order.", "Counted from the valence band's top, an energy tells as much of that top as of the atom's charge, and a spectrum that is counted from the Fermi level would lie higher.", "The sites of O are numbered as the structure lists them, and a value without a site is the mean over its atoms.", "The energies are the calculation's own, with no measured line to set their scale. In the supercell, the DFT code's search for a lower state of the electrons was off. Satellites, vibrations and surfaces are left out.", "The remaining notes are on the crystal's structure and ground state.", "In our tests on oxides of divalent Mn or Ni, the gap in r²SCAN with a U was mostly too narrow, by up to 1.8 eV.", "r²SCAN+U can choose the wrong magnetic order, or give one to a crystal that really has none."], "structure": {"cell": {"a": 8.734, "b": 5.078, "c": 14.343}, "sites": [["Ni", "8d", 0.1638, -0.004, 0.187], ["Ni", "8d", 0.1649, 0.0067, 0.502], ["Nb", "8d", 0.0303, 0.5041, 0.8551], ["O", "4c", 0, 0.785, 0.25], ["O", "8d", 0.0048, 0.1652, 0.0856], ["O", "8d", 0.1491, 0.348, 0.2512], ["O", "8d", 0.1654, 0.3338, 0.5967], ["O", "8d", 0.1698, 0.3288, 0.9274]], "relaxed_in": "r²SCAN+U (U = 2.4 eV on Ni)", "starting_structure": "a measured one from the Crystallography Open Database"}, "values": {"binding_energy_from_the_valence_band_top_eV": 528.66, "binding_energy_from_the_valence_band_top_by_site_eV": {"O1": 528.45, "O2": 528.74, "O3": 528.56, "O4": 528.58, "O5": 528.88}, "counted_from": "the valence band's top"}, "ground_state": {"method": "r²SCAN+U", "program": "dft", "energy_above_hull_meV_per_atom": 12, "magnetic_order": "ferrimagnetic"}, "notes_on_the_results": {"notes": ["The same calculation in plain r²SCAN gives a mean of 529.07 eV.", "The hole leaves the supercell charged. The DFT code adds 0.33 eV for its periodic images, with the electrons' permittivity of 5.3 to 5.7 that it gives in PBEsol+U.", "The remaining notes are on the crystal's structure and ground state.", "Its opposed Ni moments are equal, as in an antiferromagnet, and it counts as ferrimagnetic only because no symmetry relates their sites."]}, "run_times": {"this_property": ["r²SCAN+U single point (60 atoms, 8 k-points, spin-polarised): 57 s on 4 vCPUs (AMD EPYC).", "PBEsol+U DFPT permittivity and Born charges with their ground state (60 atoms, 30 k-points, 48-point k-mesh for the field's response in a reduced basis, spin-polarised): 19 min on 32 vCPUs (AMD EPYC).", "pydefect, image-charge correction: 2 s on 4 vCPUs (Intel Xeon).", "r²SCAN+U ΔSCF core-level binding energy from a ground state and a core-hole run, 5 runs (120 atoms, 4 k-points, spin-polarised): 5.0 to 15 min each on 16 vCPUs, summing to 40 min.", "r²SCAN single point (60 atoms, 8 k-points, spin-polarised): 54 s on 4 vCPUs (AMD EPYC).", "r²SCAN ΔSCF core-level binding energy from a ground state and a core-hole run, 5 runs (120 atoms, 4 k-points, spin-polarised): 3.6 to 5.6 min each on 16 vCPUs (AMD EPYC), summing to 24 min.", "Together these used 27 vCPU-hours."]}}